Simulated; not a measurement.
{"formula": "ZrTi2Te", "space_group": "Cmcm", "property": "relaxed structure and formation energy", "method": {"name": "r²SCAN", "program": "dft", "known_error": "On compounds other than oxides and halides in our tests, it missed measured formation enthalpies by 0.06 eV per atom and volumes by 1.6% on average. Its competing phases and elements may have used any of our builds. Put on one zero, their energies agreed within 0.13 meV per atom in nine of ten, but about one magnetic run in fifty ended in another state."}, "notes": ["A learned potential took the relaxation's first steps, and DFT finished it. No distortion of lower symmetry was looked for, except any that an order of spins or orbitals brings, so the crystal may be unstable against one.", "The values with spin–orbit coupling rest on a further run, with no atom moved. All the others leave it out.", "The hull is built from a list of measured and predicted phases of these elements, in the same method. Most of those were relaxed by a learned potential and then loosely by DFT, which in a few left the potential's cell as it was.", "In our tests the cohesive energies of 22 transition metals missed by 0.4 eV per atom on average, and a compound carries its elements' errors in proportion.", "The states at the Fermi level are averaged over about 0.1 eV."], "structure": {"cell": {"a": 3.705, "b": 10.336, "c": 8.323}, "sites": [["Zr", "4c", 0, 0.0493, 0.25], ["Ti", "8f", 0, 0.3678, 0.0396], ["Te", "4c", 0, 0.7674, 0.25]], "relaxed_in": "r²SCAN", "before_relaxation": {"source": "a calculated one from the Alexandria database", "space_group": "Cmcm", "cell": {"a": 3.709, "b": 10.381, "c": 8.318}, "sites": [["Zr", "4c", 0, 0.0483, 0.25], ["Ti", "8f", 0, 0.3687, 0.0403], ["Te", "4c", 0, 0.7664, 0.25]]}}, "values": {"formation_energy_eV_per_atom": -0.466, "energy_above_hull_meV_per_atom": 55, "cohesive_energy_eV_per_atom": 4.8, "band_gap_eV": 0.0, "states_at_fermi_level_per_eV_per_atom": 0.7, "unenhanced_sommerfeld_coefficient_mJ_per_K2_per_mol_of_atoms": 1.65, "density_g_per_cm3": 6.56, "volume_Å3_per_atom": 19.92, "magnetic_order": "none", "formation_energy_with_spin_orbit_eV_per_atom": -0.46, "band_gap_with_spin_orbit_eV": 0.0, "states_at_fermi_level_with_spin_orbit_per_eV_per_atom": 0.7, "dimensions_of_bonding": 3, "is_polar": false, "nearest_neighbours_Å": {"Ti–Te": 2.75, "Zr–Te": 2.91}, "neighbours": {"Zr": "3 Te (1 at 2.91 and 2 at 2.92 Å), 8 Ti (4 at 3.16 and 4 at 3.17 Å) and 2 Zr at 3.71 Å", "Ti": "3 Te (2 at 2.75 and 1 at 2.79 Å), 3 Ti (1 at 2.81 and 2 at 3.13 Å) and 4 Zr (2 at 3.16 and 2 at 3.17 Å)", "Te": "6 Ti (4 at 2.75 and 2 at 2.79 Å) and 3 Zr (1 at 2.91 and 2 at 2.92 Å)"}, "lowest_mixture_of_other_formulas": [{"formula": "Zr5Te4", "space_group": "I4/m", "share_of_atoms": 0.45, "formation_energy_eV_per_atom": -0.961, "structure_is_from": "the Materials Project"}, {"formula": "Ti", "share_of_atoms": 0.438}, {"formula": "Ti5Te4", "space_group": "I4/m", "share_of_atoms": 0.113, "formation_energy_eV_per_atom": -0.788, "structure_is_from": "the Materials Project"}], "energy_above_that_mixture_meV_per_atom": 55}, "notes_on_the_results": {"notes": ["Through its 3 Te, Zr shares edges with 2 Ti, and corners with 6 Zr (Zr–Te–Zr 79 to 141°) and 14 Ti. Through its 3 Te, Ti shares edges with 1 Zr and 3 Ti, and corners with 7 Zr and 9 Ti (Ti–Te–Ti 85 to 138°).", "The formation energy is relative to ω-Zr (lower in r²SCAN than its usual form), ω-Ti (lower in r²SCAN than its usual form) and trigonal Te.", "Another structure of this formula, one from Alexandria in space group Cmcm too but with its atoms arranged differently, lies 51 meV per atom below the crystal. That structure has a formation energy of −0.517 eV per atom and 19.9 Å³ per atom, and is listed with 8 atoms in its primitive cell. On its own mesh of k-points, that structure's gap is zero in r²SCAN (a full calculation may find another magnetic order, and a gap that differs by about 1 eV).", "No lower state came from starting with parallel or opposed spins."]}, "run_times": {"relaxation_and_ground_state": ["The learned potential PET-MAD, first guess at the structure, which DFT may not use (8 atoms): 12 s on 4 vCPUs (AMD EPYC).", "r²SCAN single point, 8 runs (8 atoms): from 14 s (240 k-points, light settings) to 72 s (240 k-points, spin-polarised, light settings) on 4 vCPUs (Intel Xeon), summing to 4.1 min.", "r²SCAN single point, 3 runs (spin-polarised, light settings): from 10 s to 29 s (both of those: 16 atoms, 120 k-points) on 16 vCPUs, summing to 54 s.", "r²SCAN relaxation (8 atoms, 240 k-points, 7 steps): 7 s on 16 vCPUs (AMD EPYC).", "r²SCAN single point with band energies (8 atoms, 288 k-points, bands at 238 k-points): 8 s on 16 vCPUs (AMD EPYC).", "r²SCAN single point with density of states (8 atoms, 108 k-points, 864-point k-mesh for the density of states): 14 s on 4 vCPUs (Intel Xeon).", "r²SCAN+SOC single point with density of states (8 atoms, 108 k-points, 864-point k-mesh for the density of states): 29 s on 16 vCPUs (Intel Xeon).", "Together these used 44 vCPU-minutes."]}}